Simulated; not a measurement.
{"formula": "Ca2ZrTiN4", "space_group": "P2/m", "property": "band gap", "method": {"name": "HSE06, without phonons or spin–orbit coupling, but for the values that name the coupling", "program": "dft", "known_error": "In our tests on 150 semiconductors to which it gave 1 to 4 eV, HSE06 missed the measured gap by 0.3 eV on average, and was up to about 1 eV too narrow in ionic ones."}, "structure": {"cell": {"a": 5.572, "b": 3.227, "c": 5.831, "beta": 108.55}, "sites": [["Ca", "1a", 0, 0, 0], ["Ca", "1e", 0.5, 0.5, 0], ["Zr", "1f", 0, 0.5, 0.5], ["Ti", "1g", 0.5, 0, 0.5], ["N", "2m", 0.2465, 0, 0.7118], ["N", "2n", 0.2719, 0.5, 0.2912]], "relaxed_in": "r²SCAN", "starting_structure": "a calculated one from the Alexandria database"}, "values": {"band_gap_eV": 1.06, "gap_type": "direct", "valence_top_at": "Γ", "conduction_bottom_at": "Γ", "least_direct_gap_eV": 1.06, "band_gap_with_spin_orbit_eV": 1.06}, "ground_state": {"method": "r²SCAN", "program": "dft", "energy_above_hull_meV_per_atom": 45, "band_gap_eV": 0.47, "magnetic_order": "none"}, "notes_on_the_results": {"notes": ["Spin–orbit coupling doesn't change the gap in r²SCAN on this structure, and so is taken not to change HSE06's."]}, "run_times": {"this_property": ["HSE06 single point with band energies (8 atoms, 150 k-points, bands at 1 k-point): 18 s on 16 vCPUs (AMD EPYC).", "r²SCAN+SOC single point with band energies (8 atoms, 144 k-points, with a search for the band edges over many further k-points): 12 s on 16 vCPUs (AMD EPYC).", "Together these used 8.0 vCPU-minutes.", "Of these, the runs added for a study of the band edges with spin–orbit coupling (methods run: r²SCAN+SOC) used 3.2 vCPU-minutes.", "A calculation may also rest on runs that weren't added for it."]}}